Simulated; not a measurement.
{"formula": "Cs3AmF8", "space_group": "I4/mmm", "property": "effective masses", "method": {"name": "r²SCAN without spin–orbit coupling or phonons, as the bare bands' conductivity masses, averaged over each edge's carriers at 300 K", "program": "The DFT code and BoltzTraP2 26.3.1"}, "notes": ["A carrier's mass is the harmonic mean over directions.", "The distance to the next band is the least at one k-point, among the states within 0.1 eV of the edge.", "A density-of-states mass is that of one band with both spins which would hold as many carriers.", "The moments are held in their order, which a real crystal may have lost at 300 K. Another order, even of nearly the same energy, can halve or double a heavy mass.", "Values are capped at 50 mₑ. A heavier mass is only rough, and the interpolation's noise can make it far too light.", "In reality an actinide's 5f bands are much changed by spin–orbit coupling and by correlation, which are left out, so the figures for any edge that is made of them are only a rough guide.", "Coordinates of k are in the reciprocal axes of the conventional cell.", "The remaining notes are on the crystal's structure and ground state.", "Nearly all the compounds of Am from which the hull is built are copies of like elements' compounds, so a missing competing phase is likelier than usual.", "A partly filled 5f shell has several states in r²SCAN, and a calculation can end in one that is up to 0.1 eV per atom above the lowest, with another gap and another ranking of the magnetic orders. In our tests against measurement, r²SCAN bound trivalent americium too weakly, by about 0.8 eV for each Am atom, and tetravalent by 0.4. So it can make americium divalent where it really isn't.", "r²SCAN puts the filled 5f levels of americium too high and the empty ones too low, so the real gap may be much wider than r²SCAN's, as it was by 1.5 to 2 eV in our tests of three dioxides.", "r²SCAN can choose the wrong magnetic order, or give one to a crystal that really has none."], "caution": "Some of these results are doubtful; see the notes after them.", "values": {"electron_mass_mₑ": 39, "electron_masses_by_direction_mₑ": {"in the ab plane": 30, "along c": "over 50"}, "electron_density_of_states_mass_mₑ": 20, "effective_density_of_conduction_states_at_300_K_per_cm3": 2.3e+21, "conduction_bottom_at": "near k = (0.25, 0.25, 0)", "distance_to_the_next_conduction_band_of_its_spin_eV": 0.0, "distance_to_the_conduction_bottom_of_the_other_spin_eV": 1.4, "hole_mass_mₑ": 16, "hole_masses_by_direction_mₑ": {"in the ab plane": 34, "along c": 8.0}, "hole_density_of_states_mass_mₑ": 8.9, "effective_density_of_valence_states_at_300_K_per_cm3": 6.7e+20, "valence_top_at": "Γ", "distance_to_the_next_valence_band_of_its_spin_eV": 0.5, "distance_to_the_valence_top_of_the_other_spin_eV": 0.71}, "structure": {"cell": {"a": 6.411, "c": 12.767}, "sites": [["Cs", "2a", 0, 0, 0], ["Cs", "4d", 0, 0.5, 0.25], ["Am", "2b", 0, 0, 0.5], ["F", "16m", 0.1951, 0.1951, 0.3994]], "relaxed_in": "r²SCAN", "starting_structure": "a guess, made by putting other elements into another crystal's structure, with its cell estimated from like compounds, by learned potentials and a fit to DFT's volumes"}, "ground_state": {"method": "r²SCAN", "program": "dft", "energy_above_hull_meV_per_atom": 0, "magnetic_order": "ferromagnetic", "kind_of_order_is_decided_in_this_method": false}, "notes_on_the_results": {"notes": ["Electrons, whose edge lies at a point near k = (0.25, 0.25, 0): 29.9 mₑ in the ab plane and 110 along c, with a harmonic mean of 39.4. Their density-of-states mass, that of one band with both spins which would hold as many carriers as all their valleys do, is 20.4 mₑ. At the edge's own wavevector, the next band of its spin lies 0.06 eV higher. Among the states within 0.1 eV of the edge, that vertical distance falls to zero. The other spin's edge lies about 1.40 eV higher.", "The gap of these bands, 0.96 eV, is well under HSE06's, 2.41, so their edges may be other states than the real ones, or have other shapes.", "The remaining notes are on the crystal's structure and ground state.", "The ground state's moments on americium are the spins alone, without the orbital moments that spin–orbit coupling brings. The real moments on americium, and their order, may be quite different, or they may vanish.", "The magnetic order is undecided, since the lowest states are too close to rank with confidence."], "on_the_method": {"known_error": "We have no test on magnets or on bands as narrow as its electrons' and holes', whose masses depend strongly on the functional, and whose real carriers often hop as small polarons."}}, "run_times": {"this_property": ["r²SCAN single point with band energies, 4 runs (12 atoms, 128 k-points, spin-polarised): from 14 s (bands at 80 k-points) to 51 s (bands at 320 k-points) on 16 vCPUs, summing to 1.9 min.", "r²SCAN single point with band energies (12 atoms, 128 k-points, bands at 1 k-point, spin-polarised): 75 s on 4 vCPUs (Intel Xeon).", "BoltzTraP2, band interpolation and Boltzmann transport (12 atoms, 3 bands, 75 irreducible k-points): 2 s on 4 vCPUs (AMD EPYC).", "Together these used 36 vCPU-minutes."]}}